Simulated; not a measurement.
{"formula": "YPdBi", "space_group": "F-43m", "property": "Seebeck coefficient against doping and temperature", "of": {"carriers": "holes"}, "method": {"name": "Boltzmann equation at a constant relaxation time, on r²SCAN's bands with spin–orbit coupling", "program": "The DFT code and BoltzTraP2 26.3.1", "known_error": "In our tests on six undoped semimetals at 300 K, it had the wrong sign in four, and missed the measured coefficients by 9 to 177 μV/K. In later tests with the DFT code on ScAs and WSi₂, whose bands overlap by over 1 eV, it had the right signs, and missed their small coefficients by up to 7 μV/K. In our tests on 18 doped crystals with gaps under 1 eV in r²SCAN, it missed 76 measured coefficients by 24 μV/K in the median, and nine in ten by under 100."}, "notes": ["BoltzTraP2 interpolated the bands from 195 k-points that symmetry leaves distinct, and misses further points near the edges by about 1 meV.", "In an intermetallic compound of a transition metal, HSE06 can make the gap far too wide.", "Each mass is that of one parabolic band with as many holes and the same conductivity or Seebeck coefficient. Those are of the holes alone, and count the undoped crystal's own among them.", "While one sign of carrier conducts, the coefficient depends on how the relaxation time changes with energy, and not on its length. The second set of values has scattering in proportion to the density of states, which in doped crystals missed measurements by more, nearly always falling short, and sometimes had the wrong sign.", "Doping only moves the Fermi level in the static crystal's bands, which is crude at 10²¹ per cm³. Phonon drag and polarons are left out, and whether the crystal can be so doped or so heated isn't calculated.", "The remaining notes are on the crystal's structure and ground state.", "The ground state's two gaps alone don't show whether spin–orbit coupling has inverted the bands.", "Without spin–orbit coupling, the gap in r²SCAN of a compound of Pb, Bi or Po can be far wider than the real one, as it is in PbTe and Bi₂Te₃.", "With spin–orbit coupling a gap in r²SCAN is usually too narrow, unless the bands are inverted, so it needn't be nearer the real one than the gap without."], "caution": "Some of these results are doubtful; see the notes after them.", "structure": {"cell": {"a": 6.686}, "sites": [["Y", "4a", 0, 0, 0], ["Pd", "4c", 0.25, 0.25, 0.25], ["Bi", "4b", 0.5, 0.5, 0.5]], "relaxed_in": "r²SCAN", "starting_structure": "a calculated one from the Materials Project"}, "values": {"net_doping_per_cm3": [1e+18, 1e+19, 1e+20, 1e+21], "seebeck_coefficient_microvolt_per_K": {"300 K": [32, 109, 60, null], "600 K": [-6, 21, 99, null], "900 K": [-20, -8, 78, null]}, "seebeck_coefficient_with_scattering_by_density_of_states_microvolt_per_K": {"300 K": [138, 112, 29, null], "600 K": [103, 101, 58, null], "900 K": [85, 85, 71, null]}, "conductivity_over_relaxation_time_1e18_per_ohm_m_s": {"300 K": [1.0, 1.4, 8.8, null], "600 K": [4.1, 4.3, 8.8, null], "900 K": [8.5, 8.6, 11, null]}, "undoped_seebeck_coefficient_microvolt_per_K": {"300 K": 19, "600 K": -9, "900 K": -21}, "undoped_seebeck_coefficient_with_scattering_by_density_of_states_microvolt_per_K": {"300 K": 141, "600 K": 103, "900 K": 86}, "undoped_conductivity_over_relaxation_time_1e18_per_ohm_m_s": {"300 K": 1.0, "600 K": 4.1, "900 K": 8.5}, "undoped_carriers_of_each_sign_per_cm3": {"300 K": 6.7e+18, "600 K": 3e+19, "900 K": 6.5e+19}, "fermi_level_below_the_valence_band_top_eV": {"300 K": [0.01, 0.04, 0.18, null], "600 K": [0.05, 0.06, 0.16, null], "900 K": [0.08, 0.09, 0.16, null]}, "conductivity_mass_in_electron_masses": {"300 K": [0.27, 0.27, 0.32, null], "600 K": [0.31, 0.31, 0.34, null], "900 K": [0.35, 0.35, 0.37, null]}, "seebeck_mass_in_electron_masses": {"300 K": [0.38, 0.39, 0.44, null], "600 K": [0.42, 0.42, 0.45, null], "900 K": [0.46, 0.46, 0.47, null]}, "highest_power_factor_over_relaxation_time_1e10_W_per_m_K2_s": {"300 K": 3.5, "600 K": 9.4, "900 K": 17}, "doping_at_that_power_factor_per_cm3": {"300 K": 4e+19, "600 K": 2e+20, "900 K": 4e+20}, "seebeck_coefficient_at_that_power_factor_microvolt_per_K": {"300 K": 92, "600 K": 84, "900 K": 79}, "with_a_coefficient_of_at_least_100_microvolt_per_K": {"highest_power_factor_over_relaxation_time_1e10_W_per_m_K2_s": {"300 K": 3.4, "600 K": 7.9}, "doping_at_that_power_factor_per_cm3": {"300 K": 3e+19, "600 K": 9e+19}, "seebeck_coefficient_at_that_power_factor_microvolt_per_K": {"300 K": 101, "600 K": 100}}, "gap_of_these_bands_eV": 0.06}, "ground_state": {"method": "r²SCAN", "program": "dft", "energy_above_hull_meV_per_atom": 0, "magnetic_order": "none"}, "notes_on_the_results": {"notes": ["The undoped crystal's own electrons and holes change the coefficient by 10 μV/K or more up to 10¹⁹ per cm³ at 300 K, up to 10²⁰ at 600 K and up to 10²⁰ at 900 K, and the second set's often at heavier doping and lower temperature too. Those values, of which some even have their sign reversed, hang on the gap, and on giving electrons and holes the same relaxation time. HSE06 gives these bands a gap of 0.12 eV.", "The bands have a gap of 0.06 eV, against a gap of 0.18 eV without spin–orbit coupling. A narrow gap or an overlap can change much with the method, and these results with it.", "Within 0.3 eV of their top, the valence bands have maxima at Γ (one valley, shared by 2 bands).", "The undoped values hang on the gap, and the coefficient above all on the assumption that electrons and holes have the same relaxation time. At 600 and 900 K the two sets disagree even in its sign, so the bands alone don't settle it.", "A null Seebeck coefficient at one doping is where the Fermi level would lie over 0.5 eV beyond the gap, which wasn't calculated.", "The highest power factor is sought among the dopings of 10¹⁷ to 10²¹ per cm³ that give the coefficient the carriers' own sign, and leave the Fermi level within 0.5 eV of the gap. At 300, 600 and 900 K its coefficient is under 100 μV/K in size, so the carriers' own conduction of heat would leave a poor thermoelectric."]}, "run_times": {"this_property": ["r²SCAN+SOC single point with band energies, 4 runs (3 atoms, 6×6×6 k-mesh): from 14 s (bands at 29 k-points) to 21 s (bands at 80 k-points) on 4 vCPUs (AMD EPYC), summing to 69 s.", "BoltzTraP2, band interpolation and Boltzmann transport (3 atoms, 10 bands, 195 irreducible k-points): 19 s on 4 vCPUs (AMD EPYC).", "BoltzTraP2, band interpolation and search for valleys (3 atoms, 10 bands, 195 irreducible k-points): 21 s on 4 vCPUs (AMD EPYC).", "Together these used 7.3 vCPU-minutes."]}}